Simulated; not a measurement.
{"formula": "LaSiP", "space_group": "Cmcm", "property": "relaxed structure and formation energy", "method": {"name": "r²SCAN", "program": "dft", "known_error": "On compounds other than oxides and halides in our tests, it missed measured formation enthalpies by 0.06 eV per atom and volumes by 1.6% on average. Its competing phases and elements may have used any of our builds. Put on one zero, their energies agreed within 0.13 meV per atom in nine of ten, but about one magnetic run in fifty ended in another state."}, "notes": ["A learned potential took the relaxation's first steps, and DFT finished it. No distortion of lower symmetry was looked for, except any that an order of spins or orbitals brings, so the crystal may be unstable against one.", "The hull is built from a list of measured and predicted phases of these elements, in the same method. Most of those were relaxed by a learned potential and then loosely by DFT, which in a few left the potential's cell as it was.", "The states at the Fermi level are averaged over about 0.1 eV.", "The formation energy is relative to double hcp La, diamond Si and black P (measured enthalpies usually start from red P or else from white P, which lies higher).", "Our list of phases has no other structure of this formula, so none was compared."], "structure": {"cell": {"a": 4.199, "b": 15.361, "c": 4.324}, "sites": [["La", "4c", 0, 0.1311, 0.25], ["Si", "4c", 0, 0.4719, 0.25], ["P", "4c", 0, 0.3298, 0.25]], "relaxed_in": "r²SCAN", "before_relaxation": {"source": "a calculated one from the Alexandria database", "space_group": "Cmcm", "cell": {"a": 4.159, "b": 15.329, "c": 4.334}, "sites": [["La", "4c", 0, 0.1302, 0.25], ["Si", "4c", 0, 0.4714, 0.25], ["P", "4c", 0, 0.3286, 0.25]]}}, "values": {"formation_energy_eV_per_atom": -1.117, "energy_above_hull_meV_per_atom": 98, "cohesive_energy_eV_per_atom": 5.11, "band_gap_eV": 0.0, "states_at_fermi_level_per_eV_per_atom": 0.21, "unenhanced_sommerfeld_coefficient_mJ_per_K2_per_mol_of_atoms": 0.49, "density_g_per_cm3": 4.71, "volume_Å3_per_atom": 23.24, "magnetic_order": "none", "dimensions_of_bonding": 3, "is_polar": false, "nearest_neighbours_Å": {"Si–P": 2.18, "La–P": 3.05}, "neighbours": {"La": "5 P (1 at 3.05 and 4 at 3.07 Å) and 6 Si (2 at 3.22 and 4 at 3.40 Å)", "Si": "1 P at 2.18 Å, 2 Si at 2.33 Å and 6 La (2 at 3.22 and 4 at 3.40 Å)", "P": "1 Si at 2.18 Å and 5 La (1 at 3.05 and 4 at 3.07 Å) [PSiLa₅ octahedron, angles 79 to 101°]"}, "lowest_mixture_of_other_formulas": [{"formula": "LaP", "space_group": "Fm-3m", "share_of_atoms": 0.667, "formation_energy_eV_per_atom": -1.823, "structure_is_from": "the Materials Project"}, {"formula": "Si", "share_of_atoms": 0.333}], "energy_above_that_mixture_meV_per_atom": 98}, "notes_on_the_results": {"notes": ["Through its 5 P, La shares edges with 8 La, and corners with 4 La (La–P–La 158°). That count leaves out Si.", "No lower state came from starting with parallel spins.", "Its electrons could fill whole bands, but these overlap the next by at least 1.40 eV."]}, "run_times": {"relaxation_and_ground_state": ["The learned potential PET-MAD, first guess at the structure, which DFT may not use (6 atoms): 13 s on 4 vCPUs (AMD EPYC).", "r²SCAN single point, 5 runs (6 atoms): from 9 s (216 k-points, light settings) to 17 s (672 k-points) on 4 vCPUs (AMD EPYC), summing to 60 s.", "r²SCAN relaxation (6 atoms, 280 k-points, 6 steps): 20 s on 4 vCPUs (AMD EPYC).", "r²SCAN relaxation (6 atoms, 672 k-points, 5 steps): 10 s on 16 vCPUs (AMD EPYC).", "r²SCAN single point with band energies (6 atoms, 336 k-points, bands at 302 k-points): 7 s on 16 vCPUs (AMD EPYC).", "Together these used 11 vCPU-minutes."]}}